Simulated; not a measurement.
{"material": "amorphous Sr₀.₈Hf₀.₂O₀.₇₃N₀.₃₁ on SiGe", "family": "amorphous insulators on silicon, germanium and other cubic channels", "design": {"channel": "SiGe", "host": "Sr", "guest": "Hf", "share": 0.2, "nitrogen": 0.3}, "what": "one periodic stack of amorphous Sr₀.₈Hf₀.₂O₀.₇₃N₀.₃₁ and SiGe(001), with two interfaces", "formula": "Hf12Sr47Ge44N22O54Si44", "method": "A stack is periodic, with two abrupt interfaces on SiGe(001), and has no native oxide, interlayer, hydrogen or fixed charge. The insulator has just enough extra anions to take the electrons of the faces' cut bonds. The channel is an unstrained, ordered cell of eight atoms, and not a random alloy. The insulator was melted and quenched between the faces by the learned potential PET-MAD, with every mass set to 25 u, under restraints that keep the channel whole, its back bonds free of anions, the anions apart and the film unpolarised. Then r²SCAN relaxed it for up to about eight steps at one k-point, with the channel's inner planes held, and lined up the two sides by the potentials at their atoms. The insulator's edges are medians over 6 cells of the glass alone, which PET-MAD quenched and r²SCAN relaxed. They are from PBE0 with 1/ε∞ of exact exchange, in one snapshot of PET-MAD's zero-point and 300 K vibrations. The channel's edges are HSE06's at r²SCAN's lattice, with the valence edge raised as spin–orbit coupling raises r²SCAN's. The code is our DFT code, but for the channel's lattice and spin–orbit shift and the glass's ε∞, which are VASP's.", "check_against_measurements": {"summary": "This method failed its check, against internal photoemission from one group on 12 channels and photoemission from seven groups on silicon. Between channels, a change in the insulator's conduction edge over the channel's valence edge was 0.68 eV off (root mean square), where 0.5 was allowed and predicting no change gives 0.70. A change of insulator was 0.69 eV off for electrons, against 0.64, and 0.87 for holes, against 0.92. Without silica, both were about twice as far off as predicting no change. Against internal photoemission, the conduction edges of insulators other than silica lay 0.5 eV too low on silicon, on average, and 0.5 eV too high on germanium. Barriers for holes were 0.7 eV too high on average, and Al₂O₃'s and HfO₂'s on silicon 0.9 to 2.3 eV too high. Nine of the alloy channels weren't compared, SiGe among them. The channel's gap, which the barrier for electrons subtracts, is unchecked, as are the density, the permittivity and the bonds.", "properties": {}}, "caveats": ["The potential feels no long-range field, and it sets where the ions near the interface end up, and so the interface's dipole. Melting eight pairs again in r²SCAN moved their mean barriers by up to 0.7 eV, and the standard errors leave that out.", "A stack has a gap if r²SCAN gives it over 0.3 eV at its one k-point. The others are averaged in, and the mean is unsound if they are the majority.", "By our own rule, a cell is partly crystallised if its cations' strongest Bragg peak is over half a perfect crystal's. Glassy ones have 0.15 to 0.4 of it, and some lie between.", "The hybrid's gaps of these glasses can miss those of real films by about 2 eV either way. Silica's is 9.9 eV against a measured 8.9 (Afanas'ev and Stesmans, 2000)."], "this_stack": {"electron_barrier_ev": 0.714, "hole_barrier_ev": 1.225, "r2scan_gap_at_one_k_point_ev": 0.47}, "mean_of_all_stacks": {"electron_barrier_ev": null, "hole_barrier_ev": null, "percent_with_a_gap": 30.0}, "partly_crystallised": false, "strongest_bragg_peak_of_the_cations": 0.161, "mean_atom_of_the_channel_faces": {"bonds_to_insulator_anions": 1.625, "bonds_to_insulator_cations": 0.0, "bonds_along_the_face": 0.25, "share_with_under_four_bonds": 0.125}, "largest_force_left_ev_angstrom": 0.804, "quench_ps": 14.1, "structure_from_learned_potential": {"lattice_angstrom": [[11.106, 0.0, 0.0], [0.0, 11.106, 0.0], [0.0, 0.0, 37.015]], "sites_fractional": [["Si", 0.0555, 0.0412, 0.3753], ["Ge", 0.2085, 0.2134, 0.3738], ["Si", 0.0431, 0.5239, 0.3805], ["Ge", 0.2485, 0.7471, 0.3804], ["Si", 0.5208, 0.0274, 0.3728], ["Ge", 0.7426, 0.2409, 0.3745], ["Si", 0.5042, 0.5102, 0.3776], ["Ge", 0.7718, 0.7692, 0.3778], ["Si", 0.1238, 0.3785, 0.339], ["Ge", 0.3792, 0.134, 0.3369], ["Si", 0.1313, 0.8773, 0.3395], ["Ge", 0.3777, 0.6298, 0.3389], ["Si", 0.622, 0.383, 0.3385], ["Ge", 0.8911, 0.1246, 0.3398], ["Si", 0.6249, 0.876, 0.3395], ["Ge", 0.891, 0.6252, 0.3412], ["Si", 0.0048, 0.2546, 0.3005], ["Ge", 0.2513, 0.0017, 0.3003], ["Si", 0.0063, 0.7546, 0.3014], ["Ge", 0.2504, 0.502, 0.3011], ["Si", 0.5059, 0.256, 0.2999], ["Ge", 0.7516, 0.0021, 0.3016], ["Si", 0.5046, 0.7506, 0.3011], ["Ge", 0.7531, 0.5056, 0.3018], ["Si", 0.1223, 0.125, 0.2625], ["Ge", 0.3778, 0.375, 0.2625], ["Si", 0.1223, 0.625, 0.2625], ["Ge", 0.3778, 0.875, 0.2625], ["Si", 0.6223, 0.125, 0.2625], ["Ge", 0.8778, 0.375, 0.2625], ["Si", 0.6223, 0.625, 0.2625], ["Ge", 0.8778, 0.875, 0.2625], ["Si", 0.0027, 0.0, 0.225], ["Ge", 0.2472, 0.25, 0.225], ["Si", 0.0027, 0.5, 0.225], ["Ge", 0.2472, 0.75, 0.225], ["Si", 0.5027, 0.0, 0.225], ["Ge", 0.7472, 0.25, 0.225], ["Si", 0.5027, 0.5, 0.225], ["Ge", 0.7472, 0.75, 0.225], ["Si", 0.1223, 0.375, 0.1875], ["Ge", 0.3778, 0.125, 0.1875], ["Si", 0.1223, 0.875, 0.1875], ["Ge", 0.3778, 0.625, 0.1875], ["Si", 0.6223, 0.375, 0.1875], ["Ge", 0.8778, 0.125, 0.1875], ["Si", 0.6223, 0.875, 0.1875], ["Ge", 0.8778, 0.625, 0.1875], ["Si", 0.0027, 0.25, 0.15], ["Ge", 0.2472, 0.0, 0.15], ["Si", 0.0027, 0.75, 0.15], ["Ge", 0.2472, 0.5, 0.15], ["Si", 0.5027, 0.25, 0.15], ["Ge", 0.7472, 0.0, 0.15], ["Si", 0.5027, 0.75, 0.15], ["Ge", 0.7472, 0.5, 0.15], ["Si", 0.1223, 0.125, 0.1125], ["Ge", 0.3778, 0.375, 0.1125], ["Si", 0.1223, 0.625, 0.1125], ["Ge", 0.3778, 0.875, 0.1125], ["Si", 0.6223, 0.125, 0.1125], ["Ge", 0.8778, 0.375, 0.1125], ["Si", 0.6223, 0.625, 0.1125], ["Ge", 0.8778, 0.875, 0.1125], ["Si", 0.0024, 0.0031, 0.075], ["Ge", 0.2441, 0.2445, 0.0739], ["Si", 0.0052, 0.5006, 0.0741], ["Ge", 0.2406, 0.7503, 0.0741], ["Si", 0.5009, 0.004, 0.0735], ["Ge", 0.7467, 0.2494, 0.0744], ["Si", 0.5006, 0.5079, 0.0762], ["Ge", 0.7449, 0.7475, 0.0727], ["Si", 0.1105, 0.3635, 0.036], ["Ge", 0.3743, 0.1249, 0.0337], ["Si", 0.1134, 0.8765, 0.0365], ["Ge", 0.3723, 0.624, 0.0379], ["Si", 0.6218, 0.3856, 0.0397], ["Ge", 0.8838, 0.1293, 0.0367], ["Si", 0.614, 0.8747, 0.0358], ["Ge", 0.8837, 0.6238, 0.0348], ["Si", 0.9729, 0.256, 0.99], ["Ge", 0.2573, 0.9727, 0.9956], ["Si", 0.9725, 0.78, 0.9961], ["Ge", 0.2944, 0.4406, 0.0074], ["Si", 0.4741, 0.2953, 0.0039], ["Ge", 0.7678, 0.9847, 0.0005], ["Si", 0.4652, 0.7703, 0.9987], ["Ge", 0.7673, 0.4781, 0.9971], ["O", 0.482, 0.1751, 0.7288], ["O", 0.2311, 0.2399, 0.4223], ["O", 0.9683, 0.5877, 0.5683], ["N", 0.368, 0.8664, 0.9808], ["Sr", 0.2625, 0.4983, 0.4442], ["N", 0.1397, 0.6277, 0.3967], ["Hf", 0.1642, 0.6179, 0.6517], ["O", 0.2842, 0.6175, 0.6132], ["O", 0.555, 0.844, 0.8974], ["O", 0.9875, 0.4848, 0.7641], ["N", 0.4538, 0.1711, 0.8143], ["Sr", 0.5543, 0.7108, 0.848], ["O", 0.4343, 0.4266, 0.4061], ["Sr", 0.1398, 0.8339, 0.7115], ["O", 0.6132, 0.1057, 0.4764], ["O", 0.164, 0.3721, 0.4949], ["O", 0.6436, 0.0612, 0.5606], ["Sr", 0.3593, 0.9035, 0.911], ["Sr", 0.5001, 0.7823, 0.429], ["Sr", 0.1392, 0.8889, 0.8077], ["O", 0.4796, 0.8746, 0.637], ["Sr", 0.095, 0.2785, 0.7917], ["O", 0.5301, 0.6899, 0.9689], ["O", 0.2065, 0.0851, 0.7913], ["N", 0.0133, 0.1286, 0.7094], ["N", 0.8472, 0.3432, 0.9763], ["O", 0.3459, 0.3928, 0.8918], ["N", 0.1583, 0.214, 0.8611], ["O", 0.7292, 0.5497, 0.9557], ["Sr", 0.5275, 0.3295, 0.8621], ["Hf", 0.1873, 0.3887, 0.8696], ["O", 0.8447, 0.9812, 0.8809], ["Sr", 0.8228, 0.4727, 0.6006], ["N", 0.6802, 0.8783, 0.8235], ["Sr", 0.4789, 0.0161, 0.5179], ["Hf", 0.8516, 0.8453, 0.8448], ["O", 0.251, 0.6533, 0.696], ["Hf", 0.7132, 0.8121, 0.7742], ["Sr", 0.7934, 0.4102, 0.79], ["O", 0.9642, 0.6892, 0.7044], ["Sr", 0.5612, 0.5246, 0.5142], ["Hf", 0.8051, 0.0129, 0.5406], ["O", 0.6787, 0.9432, 0.7411], ["O", 0.1115, 0.4485, 0.6544], ["Sr", 0.2298, 0.1273, 0.7275], ["O", 0.0381, 0.8318, 0.862], ["Sr", 0.0349, 0.0352, 0.6489], ["N", 0.9185, 0.0496, 0.586], ["Sr", 0.2925, 0.8549, 0.6069], ["O", 0.6377, 0.3981, 0.5688], ["Sr", 0.789, 0.4869, 0.8974], ["N", 0.8035, 0.7958, 0.4237], ["Sr", 0.0698, 0.1626, 0.5419], ["O", 0.0394, 0.4694, 0.8923], ["Sr", 0.4716, 0.9722, 0.7713], ["O", 0.6325, 0.1189, 0.3864], ["Sr", 0.4453, 0.7582, 0.692], ["Sr", 0.0158, 0.2709, 0.4493], ["O", 0.4507, 0.9979, 0.4099], ["O", 0.8259, 0.6806, 0.8653], ["Sr", 0.7083, 0.2776, 0.5061], ["N", 0.5684, 0.4113, 0.7775], ["Sr", 0.5001, 0.2325, 0.4338], ["O", 0.2766, 0.1228, 0.5099], ["Hf", 0.4447, 0.2779, 0.7707], ["O", 0.5937, 0.605, 0.3979], ["Sr", 0.9242, 0.7768, 0.5956], ["Hf", 0.6991, 0.2381, 0.949], ["Sr", 0.8623, 0.0652, 0.756], ["O", 0.037, 0.0177, 0.4194], ["O", 0.2793, 0.3272, 0.7552], ["Sr", 0.7707, 0.5072, 0.4254], ["Sr", 0.1626, 0.5384, 0.5516], ["O", 0.2635, 0.4587, 0.96], ["Sr", 0.914, 0.1809, 0.8668], ["O", 0.7511, 0.4962, 0.4882], ["O", 0.75, 0.679, 0.618], ["N", 0.7563, 0.6264, 0.7571], ["N", 0.9003, 0.8252, 0.7877], ["Sr", 0.4377, 0.0587, 0.6691], ["O", 0.3749, 0.8883, 0.4743], ["Sr", 0.4767, 0.5086, 0.9362], ["Sr", 0.3036, 0.2202, 0.935], ["Sr", 0.7604, 0.6219, 0.6804], ["O", 0.4755, 0.2728, 0.6405], ["O", 0.7101, 0.0633, 0.9613], ["O", 0.5901, 0.5278, 0.8799], ["Sr", 0.0386, 0.785, 0.4365], ["O", 0.4023, 0.801, 0.5498], ["Sr", 0.6993, 0.7685, 0.9373], ["Hf", 0.3123, 0.2982, 0.5157], ["O", 0.4659, 0.344, 0.4913], ["Hf", 0.3175, 0.7542, 0.503], ["O", 0.1824, 0.4707, 0.8229], ["O", 0.2008, 0.022, 0.9526], ["Hf", 0.9485, 0.6626, 0.7558], ["N", 0.5504, 0.5647, 0.7012], ["O", 0.7728, 0.2757, 0.4212], ["O", 0.0426, 0.7256, 0.9611], ["Sr", 0.2314, 0.5365, 0.7566], ["O", 0.3207, 0.9256, 0.8423], ["N", 0.1426, 0.707, 0.4966], ["Sr", 0.782, 0.0339, 0.4442], ["O", 0.1224, 0.7141, 0.7694], ["N", 0.7214, 0.2591, 0.8969], ["O", 0.2422, 0.0632, 0.6409], ["Hf", 0.3084, 0.1051, 0.8414], ["Sr", 0.0391, 0.6257, 0.8453], ["O", 0.4037, 0.1079, 0.8898], ["O", 0.9841, 0.4555, 0.4154], ["Sr", 0.0569, 0.5106, 0.9563], ["Sr", 0.6173, 0.03, 0.8722], ["O", 0.0994, 0.7892, 0.6406], ["Sr", 0.0151, 0.9227, 0.9236], ["O", 0.3362, 0.932, 0.719], ["N", 0.9872, 0.2317, 0.6074], ["N", 0.898, 0.1661, 0.5978], ["Sr", 0.9643, 0.3446, 0.6896], ["O", 0.8848, 0.2231, 0.8033], ["Sr", 0.612, 0.8165, 0.5883], ["N", 0.867, 0.8743, 0.9788], ["O", 0.7755, 0.4022, 0.6636], ["N", 0.3012, 0.3559, 0.566], ["Sr", 0.6512, 0.2181, 0.604], ["Sr", 0.5854, 0.3477, 0.6923], ["Sr", 0.2556, 0.0286, 0.4441], ["Sr", 0.4541, 0.4598, 0.6059], ["N", 0.5236, 0.2895, 0.9607], ["O", 0.5249, 0.7364, 0.7729], ["N", 0.8914, 0.1271, 0.5028], ["Sr", 0.2284, 0.2752, 0.6256], ["Hf", 0.5815, 0.5771, 0.7533], ["O", 0.4132, 0.6317, 0.4772], ["Sr", 0.8939, 0.6545, 0.5114], ["N", 0.7985, 0.8361, 0.5394]]}, "structure_after_r2scan": {"lattice_angstrom": [[11.106, 0.0, 0.0], [0.0, 11.106, 0.0], [0.0, 0.0, 37.015]], "sites_fractional": [["Si", 0.0528, 0.037, 0.3738], ["Ge", 0.2088, 0.2073, 0.3718], ["Si", 0.0359, 0.5209, 0.3788], ["Ge", 0.2468, 0.7432, 0.3816], ["Si", 0.5192, 0.0201, 0.3711], ["Ge", 0.7416, 0.2311, 0.3735], ["Si", 0.5189, 0.5169, 0.3735], ["Ge", 0.7482, 0.7485, 0.381], ["Si", 0.1229, 0.376, 0.3386], ["Ge", 0.3798, 0.1289, 0.3356], ["Si", 0.1328, 0.8724, 0.3393], ["Ge", 0.3762, 0.6294, 0.3383], ["Si", 0.628, 0.3786, 0.3369], ["Ge", 0.8898, 0.1215, 0.3382], ["Si", 0.6253, 0.8701, 0.3386], ["Ge", 0.886, 0.6265, 0.3414], ["Si", 0.0039, 0.254, 0.2998], ["Ge", 0.2488, 0.9989, 0.2995], ["Si", 0.0042, 0.7538, 0.3015], ["Ge", 0.2497, 0.4997, 0.3006], ["Si", 0.5043, 0.2551, 0.2995], ["Ge", 0.75, 0.9988, 0.301], ["Si", 0.5026, 0.7498, 0.3002], ["Ge", 0.7553, 0.5056, 0.3008], ["Si", 0.1223, 0.125, 0.2625], ["Ge", 0.3778, 0.375, 0.2625], ["Si", 0.1223, 0.625, 0.2625], ["Ge", 0.3778, 0.875, 0.2625], ["Si", 0.6223, 0.125, 0.2625], ["Ge", 0.8778, 0.375, 0.2625], ["Si", 0.6223, 0.625, 0.2625], ["Ge", 0.8778, 0.875, 0.2625], ["Si", 0.0027, 0.0, 0.225], ["Ge", 0.2472, 0.25, 0.225], ["Si", 0.0027, 0.5, 0.225], ["Ge", 0.2472, 0.75, 0.225], ["Si", 0.5027, 0.0, 0.225], ["Ge", 0.7472, 0.25, 0.225], ["Si", 0.5027, 0.5, 0.225], ["Ge", 0.7472, 0.75, 0.225], ["Si", 0.1223, 0.375, 0.1875], ["Ge", 0.3778, 0.125, 0.1875], ["Si", 0.1223, 0.875, 0.1875], ["Ge", 0.3778, 0.625, 0.1875], ["Si", 0.6223, 0.375, 0.1875], ["Ge", 0.8778, 0.125, 0.1875], ["Si", 0.6223, 0.875, 0.1875], ["Ge", 0.8778, 0.625, 0.1875], ["Si", 0.0027, 0.25, 0.15], ["Ge", 0.2472, 0.0, 0.15], ["Si", 0.0027, 0.75, 0.15], ["Ge", 0.2472, 0.5, 0.15], ["Si", 0.5027, 0.25, 0.15], ["Ge", 0.7472, 0.0, 0.15], ["Si", 0.5027, 0.75, 0.15], ["Ge", 0.7472, 0.5, 0.15], ["Si", 0.1223, 0.125, 0.1125], ["Ge", 0.3778, 0.375, 0.1125], ["Si", 0.1223, 0.625, 0.1125], ["Ge", 0.3778, 0.875, 0.1125], ["Si", 0.6223, 0.125, 0.1125], ["Ge", 0.8778, 0.375, 0.1125], ["Si", 0.6223, 0.625, 0.1125], ["Ge", 0.8778, 0.875, 0.1125], ["Si", 0.0073, 0.9975, 0.0756], ["Ge", 0.2472, 0.2421, 0.0742], ["Si", 0.002, 0.5019, 0.0745], ["Ge", 0.2428, 0.7484, 0.074], ["Si", 0.5016, 0.0022, 0.0731], ["Ge", 0.7475, 0.2509, 0.0752], ["Si", 0.5017, 0.5079, 0.0759], ["Ge", 0.7446, 0.7478, 0.0729], ["Si", 0.1207, 0.37, 0.0373], ["Ge", 0.3751, 0.1234, 0.0328], ["Si", 0.1166, 0.8736, 0.0357], ["Ge", 0.3742, 0.6231, 0.0369], ["Si", 0.6221, 0.3808, 0.0395], ["Ge", 0.8747, 0.1101, 0.0385], ["Si", 0.6127, 0.8701, 0.0351], ["Ge", 0.8848, 0.6256, 0.0345], ["Si", 0.957, 0.2698, 0.006], ["Ge", 0.2586, 0.9699, 0.9946], ["Si", 0.9772, 0.7777, 0.9955], ["Ge", 0.301, 0.4392, 0.0057], ["Si", 0.4791, 0.2901, 0.0029], ["Ge", 0.7657, 0.9725, 0.9989], ["Si", 0.4659, 0.7684, 0.9971], ["Ge", 0.7692, 0.477, 0.9978], ["O", 0.4694, 0.1703, 0.7257], ["O", 0.2415, 0.2352, 0.4197], ["O", 0.9377, 0.59, 0.5587], ["N", 0.3694, 0.8649, 0.9787], ["Sr", 0.2689, 0.4912, 0.4378], ["N", 0.1337, 0.623, 0.3956], ["Hf", 0.1386, 0.6088, 0.6554], ["O", 0.2592, 0.6103, 0.6157], ["O", 0.562, 0.8339, 0.8952], ["O", 0.9826, 0.4931, 0.7794], ["N", 0.4578, 0.1643, 0.8115], ["Sr", 0.5697, 0.6988, 0.8464], ["O", 0.4678, 0.4426, 0.4078], ["Sr", 0.1408, 0.8277, 0.7122], ["O", 0.5962, 0.1097, 0.4732], ["O", 0.1537, 0.3823, 0.4871], ["O", 0.6346, 0.0978, 0.5557], ["Sr", 0.369, 0.8973, 0.9094], ["Sr", 0.5025, 0.7821, 0.4309], ["Sr", 0.1437, 0.8786, 0.8072], ["O", 0.464, 0.8654, 0.6319], ["Sr", 0.1007, 0.2846, 0.7933], ["O", 0.5328, 0.6876, 0.9674], ["O", 0.2039, 0.0799, 0.7907], ["N", 0.0155, 0.1158, 0.7051], ["N", 0.8589, 0.3322, 0.9772], ["O", 0.3563, 0.3834, 0.8933], ["N", 0.1665, 0.2132, 0.86], ["O", 0.7356, 0.5372, 0.9548], ["Sr", 0.5324, 0.3124, 0.8635], ["Hf", 0.1985, 0.3856, 0.871], ["O", 0.8557, 0.9706, 0.8784], ["Sr", 0.7986, 0.4807, 0.5935], ["N", 0.6887, 0.8711, 0.8212], ["Sr", 0.4697, 0.026, 0.5169], ["Hf", 0.8581, 0.8336, 0.8426], ["O", 0.248, 0.6438, 0.6954], ["Hf", 0.7192, 0.8091, 0.7714], ["Sr", 0.7882, 0.3992, 0.7896], ["O", 0.986, 0.6433, 0.7014], ["Sr", 0.5387, 0.5199, 0.5105], ["Hf", 0.7854, 0.0139, 0.5412], ["O", 0.689, 0.9457, 0.7402], ["O", 0.0939, 0.4369, 0.6511], ["Sr", 0.2264, 0.1266, 0.7277], ["O", 0.0415, 0.8111, 0.8598], ["Sr", 0.0338, 0.0106, 0.6458], ["N", 0.9089, 0.0252, 0.5857], ["Sr", 0.2747, 0.8327, 0.603], ["O", 0.6106, 0.409, 0.5667], ["Sr", 0.7951, 0.4788, 0.8956], ["N", 0.786, 0.7849, 0.427], ["Sr", 0.0663, 0.1185, 0.5414], ["O", 0.0443, 0.4611, 0.8915], ["Sr", 0.478, 0.9704, 0.7652], ["O", 0.6279, 0.1138, 0.3853], ["Sr", 0.4375, 0.7482, 0.6861], ["Sr", 0.0123, 0.264, 0.447], ["O", 0.449, 0.9849, 0.4078], ["O", 0.8213, 0.6725, 0.8634], ["Sr", 0.6922, 0.2708, 0.5059], ["N", 0.5692, 0.4057, 0.7698], ["Sr", 0.4873, 0.2313, 0.4305], ["O", 0.2573, 0.1197, 0.5047], ["Hf", 0.4438, 0.2733, 0.7684], ["O", 0.6143, 0.6207, 0.3901], ["Sr", 0.9134, 0.775, 0.5903], ["Hf", 0.7068, 0.231, 0.9492], ["Sr", 0.8738, 0.0596, 0.7554], ["O", 0.0321, 0.0137, 0.4176], ["O", 0.278, 0.3282, 0.7548], ["Sr", 0.7619, 0.4871, 0.4237], ["Sr", 0.1313, 0.5356, 0.543], ["O", 0.2636, 0.4526, 0.9587], ["Sr", 0.9238, 0.1726, 0.8657], ["O", 0.7294, 0.49, 0.4855], ["O", 0.7464, 0.6756, 0.6164], ["N", 0.7631, 0.6219, 0.7519], ["N", 0.9066, 0.8145, 0.7848], ["Sr", 0.4167, 0.0512, 0.6612], ["O", 0.3756, 0.8889, 0.4752], ["Sr", 0.4833, 0.5032, 0.9354], ["Sr", 0.3202, 0.2093, 0.9345], ["Sr", 0.7686, 0.6052, 0.6771], ["O", 0.4504, 0.2718, 0.6364], ["O", 0.7129, 0.0558, 0.96], ["O", 0.5956, 0.5137, 0.8786], ["Sr", 0.0264, 0.7807, 0.4342], ["O", 0.3911, 0.7685, 0.5488], ["Sr", 0.7041, 0.7601, 0.9363], ["Hf", 0.2885, 0.2959, 0.5105], ["O", 0.4442, 0.3407, 0.4879], ["Hf", 0.3071, 0.7525, 0.5009], ["O", 0.2045, 0.4691, 0.8247], ["O", 0.1966, 0.024, 0.9523], ["Hf", 0.9531, 0.6501, 0.7546], ["N", 0.5578, 0.5667, 0.6971], ["O", 0.7786, 0.2616, 0.4198], ["O", 0.048, 0.7216, 0.9608], ["Sr", 0.2563, 0.5421, 0.7586], ["O", 0.3178, 0.921, 0.843], ["N", 0.1277, 0.7271, 0.4963], ["Sr", 0.771, 0.0287, 0.4446], ["O", 0.1294, 0.708, 0.7674], ["N", 0.7322, 0.2508, 0.8974], ["O", 0.2322, 0.0466, 0.6277], ["Hf", 0.3119, 0.0991, 0.8396], ["Sr", 0.0374, 0.6055, 0.8399], ["O", 0.414, 0.1025, 0.8874], ["O", 0.9759, 0.4498, 0.4131], ["Sr", 0.0595, 0.5108, 0.9553], ["Sr", 0.6283, 0.0196, 0.8702], ["O", 0.0799, 0.78, 0.6402], ["Sr", 0.0235, 0.905, 0.9208], ["O", 0.3321, 0.9301, 0.7136], ["N", 0.9764, 0.2074, 0.6072], ["N", 0.8873, 0.1422, 0.5974], ["Sr", 0.9461, 0.3163, 0.6783], ["O", 0.8905, 0.2174, 0.8025], ["Sr", 0.5937, 0.7909, 0.5855], ["N", 0.8702, 0.8683, 0.9772], ["O", 0.7515, 0.3788, 0.6542], ["N", 0.2695, 0.352, 0.5607], ["Sr", 0.6433, 0.2342, 0.6053], ["Sr", 0.5625, 0.3471, 0.6885], ["Sr", 0.2534, 0.0172, 0.441], ["Sr", 0.4202, 0.4557, 0.6007], ["N", 0.5307, 0.2832, 0.9596], ["O", 0.5291, 0.7342, 0.7694], ["N", 0.8792, 0.1167, 0.5035], ["Sr", 0.2093, 0.2655, 0.6201], ["Hf", 0.5868, 0.5759, 0.749], ["O", 0.3964, 0.63, 0.4731], ["Sr", 0.8546, 0.6697, 0.504], ["N", 0.757, 0.8381, 0.5375]]}, "definitions": "The barrier for holes is the channel's valence edge less the insulator's, and that for electrons is the insulator's conduction edge less the channel's. By our own rule, the glass's valence edge passes over one filled level for every 20 anions, which in oxides usually puts it 0.2 to 0.7 eV under the highest, and with nitrogen can put it further. Its conduction edge passes over up to as many empty levels that are spread over fewer than ten atoms.", "notes_on_the_results": {"why_null": "Most of this design's stacks have no gap, so charge can cross their interfaces and pin the line-up. The mean barriers are left null, as are those of each stack with no gap."}, "run_times": ["r²SCAN and HSE06 on the channel's crystal in our DFT code (8 atoms): 40 s on 16 vCPUs (AMD EPYC).", "melt, quench and vibrations of the glass with PET-MAD, 6 runs (102 atoms): 1,720 to 3,117 s each on 4 vCPUs (AMD EPYC).", "r²SCAN relaxation of the glass in our DFT code, 6 runs (102 atoms): 354 to 1,417 s each on 16 vCPUs (Intel Xeon).", "levels of the glass in our DFT code, once with HSE06 and twice with dielectric-dependent PBE0, 6 runs (102 atoms): 553 to 1,853 s each on 16 vCPUs (AMD EPYC, Intel Xeon).", "melt and quench of the insulator on the channel with PET-MAD, 10 runs (223 atoms): 496 to 1,377 s each on 16 vCPUs (AMD EPYC, Intel Xeon).", "r²SCAN relaxation of the stack in our DFT code, 10 runs (223 atoms): 340 to 1,038 s each on 16 vCPUs (AMD EPYC, Intel Xeon)."]}